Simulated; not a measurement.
{"formula": "Ti2Fe2Ir2ZnAl", "space_group": "P-4m2", "property": "orbital make-up of the electronic states", "method": {"name": "r²SCAN, with Löwdin's projections of the states", "program": "our DFT code", "known_error": "In our tests on 61 crystals, our DFT code and VASP agreed within 0.05 eV on a centre and 1 point on a share nine times in ten, but another choice of orbitals often changes a share by 10 to 60% of itself, and typically moves a centre by 0.1 eV, or by 0.3 for an early metal's d and 0.7 for a metal's p."}, "notes": ["Our DFT code projects the states on free atoms' orbitals, made orthogonal by Löwdin's method, and our own script averages over energy, so counts and shares are approximate.", "A shell's centre is the mean energy of the middle 80% of its filled states, over all its element's atoms, and its marks are the means around their 10% and 90% points. Its count includes its share of the bonds, so a formally empty shell has one too.", "In our tests against measurement (in arXiv:1505.05245 and arXiv:2007.11150), r²SCAN put the d states of Zn and Cd 1.6 to 3.2 eV too high.", "Energies are from the Fermi level, and states are counted down to −12 eV, or −17 for Ti 3d, Zn 3d and Al 3p. A shell may have gaps between its marks, so its centre is a mean and needn't be a level. Weight in a distant band can pull a mark far out, and the centre too.", "Densities of states are of both spins, and are converged to about 5%, except beside narrow peaks and in dips. Those at the Fermi level are averaged over about 0.1 eV, so beside a steep edge they take in its tail.", "The rest of the states lies in shells that aren't named, such as most elements' outer s, or in no orbital, as between the atoms. Most metals' empty p shells aren't projected on, so their neighbours' counts and shares take in part of that weight.", "These states are calculated without spin–orbit coupling, which would split Ir 5d.", "The remaining notes are on the crystal's structure and ground state.", "r²SCAN puts the magnetic metals Cr, Fe and Co too low in energy beside many of their compounds, so one that has been made can seem unstable, most of all where that element is among its competing phases.", "r²SCAN can give a metal moments that are too large, or that the real one lacks, and can choose the wrong order."], "caution": "The crystal's structure or ground state is in some doubt; see the notes after the results.", "structure": {"cell": {"a": 4.256, "c": 5.922}, "sites": [["Ti", "1a", 0, 0, 0], ["Ti", "1c", 0.5, 0.5, 0.5], ["Fe", "2g", 0, 0.5, 0.2487], ["Ir", "2g", 0, 0.5, 0.7434], ["Zn", "1b", 0.5, 0.5, 0], ["Al", "1d", 0, 0, 0.5]], "relaxed_in": "r²SCAN", "starting_structure": "a calculated one from the Open Quantum Materials Database"}, "values": {"filled_shells": {"Ti 3d": {"electrons_per_atom": 2.9, "centre_eV": -2.47, "lower_mark_eV": -5.2, "upper_mark_eV": -0.7}, "Fe 3d": {"electrons_per_atom": 6.9, "centre_eV": -1.73, "lower_mark_eV": -3.9, "upper_mark_eV": -0.5}, "Ir 5d": {"electrons_per_atom": 8.1, "centre_eV": -3.38, "lower_mark_eV": -5.3, "upper_mark_eV": -1.6}, "Zn 3d": {"electrons_per_atom": 9.9, "centre_eV": -7.11, "lower_mark_eV": -7.3, "upper_mark_eV": -6.3}, "Al 3p": {"electrons_per_atom": 2.5, "centre_eV": -3.72, "lower_mark_eV": -6.3, "upper_mark_eV": -0.9}}, "states_at_the_fermi_level_per_eV_per_atom": 0.25, "mean_states_per_eV_per_atom_in_ranges_from_the_fermi_level": {"−1.5 to 0 eV": 1.0, "−0.3 to 0 eV": 0.37, "0 to 0.3 eV": 0.19, "0 to 1.5 eV": 0.48}, "shares_at_the_fermi_level_percent": {"Fe 3d": 44, "Ti 3d": 20, "Ir 5d": 16, "Al 3p": 5, "Zn 3d": 1, "the rest": 14}, "states_at_the_fermi_level_per_eV_per_atom_of_its_element": {"Ti 3d": 0.2, "Fe 3d": 0.44, "Ir 5d": 0.16, "Zn 3d": 0.01, "Al 3p": 0.1}}, "ground_state": {"method": "r²SCAN", "program": "our DFT code", "energy_above_hull_meV_per_atom": 79, "magnetic_order": "ferrimagnetic"}, "notes_on_the_results": {"notes": ["Within 1.5 eV of the Fermi level the density of states, per eV and atom and averaged over about 0.1 eV, is highest (1.38) at −1.00 eV. Within 1.5 eV of the Fermi level it is lowest (0.18) at +0.20 eV.", "The remaining notes are on the crystal's structure and ground state.", "In its magnetic order, a distortion shifts atoms by up to 0.07 Å, which is averaged out in the structure that is given."]}, "run_times": {"this_property": ["Our DFT code, r²SCAN single point with density of states (16 atoms, 7×7×7 k-mesh, 12×12×12 k-mesh for the density of states, spin-polarised): 4.2 min on 16 vCPUs (AMD EPYC)."]}}